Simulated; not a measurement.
{"formula": "Co2MnGe", "space_group": "Fm-3m", "property": "relaxed structure and formation energy", "method": {"name": "r²SCAN", "program": "dft", "known_error": "On magnetic metals in our tests, it missed measured formation enthalpies by 0.08 eV per atom and volumes by 2% on average."}, "notes": ["A learned potential took the relaxation's first steps, and DFT finished it. No distortion of lower symmetry was looked for, except any that an order of spins or orbitals brings, so the crystal may be unstable against one.", "The hull is built from a list of measured and predicted phases of these elements, in the same method. Most of those were relaxed by a learned potential and then loosely by DFT, which in a few left the potential's cell as it was.", "In our tests the cohesive energies of 22 transition metals missed by 0.4 eV per atom on average, and a compound carries its elements' errors in proportion.", "The states at the Fermi level are averaged over about 0.1 eV.", "Our list of phases has no other structure of this formula, so none was compared.", "r²SCAN puts the magnetic metals Cr, Fe and Co too low in energy beside many of their compounds, so one that has been made can seem unstable, most of all where that element is among its competing phases. In our tests, the formation energies of CoSb, Co₂P, Zr₂Co, HfCo₂, FeGe, FeSi and Cr₃Si lay about 0.1 to 0.2 eV per atom above measured ones, but those of Pt's alloys with Cr or Fe (CrPt₃, FePt, FePt₃ and Fe₃Pt) lay about as far below.", "r²SCAN can give a metal moments that are too large, or that the real one lacks, and can choose the wrong order."], "structure": {"cell": {"a": 5.685}, "sites": [["Co", "8c", 0.25, 0.25, 0.25], ["Mn", "4a", 0, 0, 0], ["Ge", "4b", 0.5, 0.5, 0.5]], "relaxed_in": "r²SCAN", "before_relaxation": {"source": "a calculated one from the Materials Project", "space_group": "Fm-3m", "cell": {"a": 5.686}, "sites": [["Co", "8c", 0.25, 0.25, 0.25], ["Mn", "4a", 0, 0, 0], ["Ge", "4b", 0.5, 0.5, 0.5]]}}, "values": {"formation_energy_eV_per_atom": -0.272, "energy_above_hull_meV_per_atom": 0, "cohesive_energy_eV_per_atom": 4.41, "band_gap_eV": 0.0, "states_at_fermi_level_per_eV_per_atom": 0.31, "unenhanced_sommerfeld_coefficient_mJ_per_K2_per_mol_of_atoms": 0.73, "density_g_per_cm3": 8.87, "volume_Å3_per_atom": 11.49, "magnetic_order": "ferromagnetic", "kind_of_order_is_decided_in_this_method": true, "net_moment_μB_per_formula_unit": 5.02, "dimensions_of_bonding": 3, "is_polar": false, "nearest_neighbours_Å": {"Co–Ge": 2.46, "Co–Mn": 2.46}, "neighbours": {"Co": "4 Mn at 2.46 Å, 4 Ge at 2.46 Å and 6 Co at 2.84 Å", "Mn": "8 Co at 2.46 Å and 6 Ge at 2.84 Å", "Ge": "8 Co at 2.46 Å and 6 Mn at 2.84 Å"}, "lowest_mixture_of_other_formulas": [{"formula": "Mn4Co11Ge5", "space_group": "R-3m", "share_of_atoms": 0.625, "formation_energy_eV_per_atom": -0.225, "structure_is_from": "the Materials Project"}, {"formula": "Mn2Co3Ge", "space_group": "P-3m1", "share_of_atoms": 0.188, "formation_energy_eV_per_atom": -0.226, "structure_is_by_analogy": true}, {"formula": "MnCoGe", "space_group": "Ima2", "share_of_atoms": 0.188, "formation_energy_eV_per_atom": -0.242, "structure_is_by_analogy": true}], "energy_above_that_mixture_meV_per_atom": -44}, "measured": ["The measured enthalpy of formation is −0.328 ± 0.031 eV per atom, at 298 K, by direct synthesis calorimetry, taken here to be of the form with space group Fm-3m (Yin et al., 2013).", "The measured magnetic order is ferromagnetic, at 5 K, by SQUID magnetometry, on a polycrystal (Ouardi et al., Physical Review B, 2011).", "The measured net moment is 4.98 μB per formula unit, at 5 K, by SQUID magnetometry, on a polycrystal (Ouardi et al., Physical Review B, 2011).", "The measured Curie temperature is 905 K (quoted by Ouardi et al., Physical Review B, 2011).", "The measured hardness is 7.27 GPa, a Vickers hardness, under 9.8 N, by indentation, on a polycrystal (Ouardi et al., Physical Review B, 2011).", "A measured enthalpy of formation is usually for about 298 K, and from the elements in their standard states. It includes zero-point motion and the heat that the compound and its elements take up from 0 K, which a calculated formation energy leaves out.", "A real order can be non-collinear, or repeat over a longer distance than any of the few arrangements that are calculated.", "A measured moment includes the orbital part, which a calculation without spin–orbit coupling leaves out.", "Measured: formation enthalpy -127 kJ/mol (give or take 0.031, at 298 K, by direct synthesis calorimetry).", "Measured: formation enthalpy -126.4 kJ/mol (powder, 298 K, high-temperature direct synthesis calorimetry).", "Measured: saturation moment per atom 1.278 μB (saturation magnetisation).", "Measured: saturation moment per atom 1.28 μB (L21, spontaneous magnetisation at 4.2 or 5 K)."], "notes_on_the_results": {"notes": ["The formation energy is relative to ferromagnetic fcc Co (lower in r²SCAN than its usual form), antiferromagnetic δ-Mn (lower in r²SCAN than its usual form) and diamond Ge.", "The relaxed crystal is itself among the listed phases, one from the Materials Project, and the Materials Project or the COD lists a sample in its space group."]}, "run_times": {"relaxation_and_ground_state": ["r²SCAN single point, 10 runs (spin-polarised): from 3 s (4 atoms, 9×9×9 k-mesh, light settings) to 3.2 min (8 atoms, 432 k-points, light settings) on 4 vCPUs, summing to 6.2 min.", "r²SCAN single point (16 atoms, 216 k-points, spin-polarised, light settings): 17 s on 16 vCPUs (Intel Xeon).", "r²SCAN relaxation, 2 runs (spin-polarised): 22 s (4 atoms, 9×9×9 k-mesh, 4 steps) and 4.3 min (8 atoms, 392 k-points, 9 steps) on 4 vCPUs (Intel Xeon).", "r²SCAN relaxation, 2 runs (spin-polarised): 17 s (4 atoms, 17×17×17 k-mesh, 4 steps) and 21 s (8 atoms, 500 k-points, 7 steps) on 16 vCPUs.", "r²SCAN single point with band energies, 2 runs (4 atoms, 17×17×17 k-mesh, spin-polarised): 20 s (bands at 5 k-points) and 77 s (bands at 145 k-points) on 4 vCPUs (Intel Xeon).", "Together these used 64 vCPU-minutes."]}}